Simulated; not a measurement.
{"series": "insertion in a surface bond, as the face changes (reaction: GaCH₃(g) + H* → GaH(CH₃)*; crystal: InN; cover of the other sites: H)", "what_changes": "the face", "about": "These values are gathered from the members' own records, and the series may have further members that aren't given here. A pair of members is compared in the methods that have both. The methods disagree on it if two put it in opposite orders, each by more than any stated margin, and it's otherwise too close to tell if one is within that margin. Signs are counted likewise. A percentage is null where the mean size is within the margin. Agreement between methods doesn't show that they're right.", "quantities": [{"quantity": "the barrier from the lowest earlier minimum on the surface to the saddle, in eV", "methods_and_checks": ["Plane-wave PAW DFT on slabs in the DFT code, with no zero-point terms. A learned potential proposed the structures, r²SCAN+rVV10 converged them, and any other method is a single point on those. This sort of step hasn't been checked against measurements. Where 17 of our saddles' energies from the gas were set against experiments, mostly for small molecules on silicon and metals, r²SCAN+rVV10 was off by 0.38 eV on average (70% of their mean size), and too low in 16. On the same structures the error was 0.30 eV (55%) in rev-vdW-DF2, 0.28 eV (51%) in RPBE. RPBE has no dispersion term, so can put a state that dispersion binds, as it does a large adsorbed molecule, far too high. The methods' agreement is therefore also counted without it."], "members": [{"member": "(000-1), at a surface N atom, with one top atom in four uncovered", "r²SCAN+rVV10": 1.25, "HSE06-D3(BJ)": 1.35, "rev-vdW-DF2": 1.24, "RPBE": 1.15}, {"member": "(0001), at a surface In atom, with one top atom in four uncovered", "r²SCAN+rVV10": 0.96, "HSE06-D3(BJ)": 1.0, "rev-vdW-DF2": 0.87, "RPBE": 0.87}], "agreement": {"margin": 0.03, "all methods but RPBE": {"on_each_member's_sign": {"agree": 2, "disagree": 0}, "on_each_pair's_order": {"agree": 1, "disagree": 0}}, "all methods": {"on_each_member's_sign": {"agree": 2, "disagree": 0}, "on_each_pair's_order": {"agree": 1, "disagree": 0}}, "HSE06-D3(BJ) against r²SCAN+rVV10": {"on_each_member's_sign": {"agree": 2, "disagree": 0}, "on_each_pair's_order": {"agree": 1, "disagree": 0}, "mean_difference": 0.07, "mean_absolute_difference_as_percent_of_the_mean_size": 6.3, "mean_absolute_difference_in_changes_between_members_as_percent_of_their_mean_size": 20.7}, "rev-vdW-DF2 against r²SCAN+rVV10": {"on_each_member's_sign": {"agree": 2, "disagree": 0}, "on_each_pair's_order": {"agree": 1, "disagree": 0}, "mean_difference": -0.05, "mean_absolute_difference_as_percent_of_the_mean_size": 4.5, "mean_absolute_difference_in_changes_between_members_as_percent_of_their_mean_size": 27.6}, "RPBE against r²SCAN+rVV10": {"on_each_member's_sign": {"agree": 2, "disagree": 0}, "on_each_pair's_order": {"agree": 1, "disagree": 0}, "mean_difference": -0.095, "mean_absolute_difference_as_percent_of_the_mean_size": 8.6, "mean_absolute_difference_in_changes_between_members_as_percent_of_their_mean_size": 3.4}}}, {"quantity": "the largest rise on the whole way from the reactants to the products, any desorption included, in eV", "methods_and_checks": ["Plane-wave PAW DFT on slabs in the DFT code, with no zero-point terms. A learned potential proposed the structures, r²SCAN+rVV10 converged them, and any other method is a single point on those. This sort of step hasn't been checked against measurements. Where 17 of our saddles' energies from the gas were set against experiments, mostly for small molecules on silicon and metals, r²SCAN+rVV10 was off by 0.38 eV on average (70% of their mean size), and too low in 16. On the same structures the error was 0.30 eV (55%) in rev-vdW-DF2, 0.28 eV (51%) in RPBE. RPBE has no dispersion term, so can put a state that dispersion binds, as it does a large adsorbed molecule, far too high. The methods' agreement is therefore also counted without it."], "members": [{"member": "(000-1), at a surface N atom, with one top atom in four uncovered", "r²SCAN+rVV10": 1.25, "HSE06-D3(BJ)": 1.35, "rev-vdW-DF2": 1.24, "RPBE": 1.15}, {"member": "(0001), at a surface In atom, with one top atom in four uncovered", "r²SCAN+rVV10": 0.96, "HSE06-D3(BJ)": 1.0, "rev-vdW-DF2": 0.87, "RPBE": 0.87}], "agreement": {"margin": 0.03, "all methods but RPBE": {"on_each_member's_sign": {"agree": 2, "disagree": 0}, "on_each_pair's_order": {"agree": 1, "disagree": 0}}, "all methods": {"on_each_member's_sign": {"agree": 2, "disagree": 0}, "on_each_pair's_order": {"agree": 1, "disagree": 0}}, "HSE06-D3(BJ) against r²SCAN+rVV10": {"on_each_member's_sign": {"agree": 2, "disagree": 0}, "on_each_pair's_order": {"agree": 1, "disagree": 0}, "mean_difference": 0.07, "mean_absolute_difference_as_percent_of_the_mean_size": 6.3, "mean_absolute_difference_in_changes_between_members_as_percent_of_their_mean_size": 20.7}, "rev-vdW-DF2 against r²SCAN+rVV10": {"on_each_member's_sign": {"agree": 2, "disagree": 0}, "on_each_pair's_order": {"agree": 1, "disagree": 0}, "mean_difference": -0.05, "mean_absolute_difference_as_percent_of_the_mean_size": 4.5, "mean_absolute_difference_in_changes_between_members_as_percent_of_their_mean_size": 27.6}, "RPBE against r²SCAN+rVV10": {"on_each_member's_sign": {"agree": 2, "disagree": 0}, "on_each_pair's_order": {"agree": 1, "disagree": 0}, "mean_difference": -0.095, "mean_absolute_difference_as_percent_of_the_mean_size": 8.6, "mean_absolute_difference_in_changes_between_members_as_percent_of_their_mean_size": 3.4}}}, {"quantity": "the saddle's energy from the gas, in eV", "methods_and_checks": ["Plane-wave PAW DFT on slabs in the DFT code, with no zero-point terms. A learned potential proposed the structures, r²SCAN+rVV10 converged them, and any other method is a single point on those. This sort of step hasn't been checked against measurements. Where 17 of our saddles' energies from the gas were set against experiments, mostly for small molecules on silicon and metals, r²SCAN+rVV10 was off by 0.38 eV on average (70% of their mean size), and too low in 16. On the same structures the error was 0.30 eV (55%) in rev-vdW-DF2, 0.28 eV (51%) in RPBE. RPBE has no dispersion term, so can put a state that dispersion binds, as it does a large adsorbed molecule, far too high. The methods' agreement is therefore also counted without it."], "members": [{"member": "(000-1), at a surface N atom, with one top atom in four uncovered", "r²SCAN+rVV10": -0.4, "HSE06-D3(BJ)": -0.28, "rev-vdW-DF2": -0.16, "RPBE": 0.42}, {"member": "(0001), at a surface In atom, with one top atom in four uncovered", "r²SCAN+rVV10": -1.64, "HSE06-D3(BJ)": -1.56, "rev-vdW-DF2": -1.29, "RPBE": -0.79}], "agreement": {"margin": 0.03, "all methods but RPBE": {"on_each_member's_sign": {"agree": 2, "disagree": 0}, "on_each_pair's_order": {"agree": 1, "disagree": 0}}, "all methods": {"on_each_member's_sign": {"agree": 1, "disagree": 1}, "on_each_pair's_order": {"agree": 1, "disagree": 0}}, "HSE06-D3(BJ) against r²SCAN+rVV10": {"on_each_member's_sign": {"agree": 2, "disagree": 0}, "on_each_pair's_order": {"agree": 1, "disagree": 0}, "mean_difference": 0.1, "mean_absolute_difference_as_percent_of_the_mean_size": 9.8, "mean_absolute_difference_in_changes_between_members_as_percent_of_their_mean_size": 3.2}, "rev-vdW-DF2 against r²SCAN+rVV10": {"on_each_member's_sign": {"agree": 2, "disagree": 0}, "on_each_pair's_order": {"agree": 1, "disagree": 0}, "mean_difference": 0.295, "mean_absolute_difference_as_percent_of_the_mean_size": 28.9, "mean_absolute_difference_in_changes_between_members_as_percent_of_their_mean_size": 8.9}, "RPBE against r²SCAN+rVV10": {"on_each_member's_sign": {"agree": 1, "disagree": 1}, "on_each_pair's_order": {"agree": 1, "disagree": 0}, "mean_difference": 0.835, "mean_absolute_difference_as_percent_of_the_mean_size": 81.9, "mean_absolute_difference_in_changes_between_members_as_percent_of_their_mean_size": 2.4}}}, {"quantity": "the adsorption energy, in eV", "methods_and_checks": ["Plane-wave PAW DFT on slabs in the DFT code, with no zero-point terms. A learned potential proposed the structures, r²SCAN+rVV10 converged them, and any other method is a single point on those. This sort of step hasn't been checked against measurements. Where 17 of our saddles' energies from the gas were set against experiments, mostly for small molecules on silicon and metals, r²SCAN+rVV10 was off by 0.38 eV on average (70% of their mean size), and too low in 16. On the same structures the error was 0.30 eV (55%) in rev-vdW-DF2, 0.28 eV (51%) in RPBE. RPBE has no dispersion term, so can put a state that dispersion binds, as it does a large adsorbed molecule, far too high. The methods' agreement is therefore also counted without it."], "members": [{"member": "(000-1), at a surface N atom, with one top atom in four uncovered", "r²SCAN+rVV10": -1.65, "HSE06-D3(BJ)": -1.63, "rev-vdW-DF2": -1.39, "RPBE": -0.73}, {"member": "(0001), at a surface In atom, with one top atom in four uncovered", "r²SCAN+rVV10": -2.6, "HSE06-D3(BJ)": -2.56, "rev-vdW-DF2": -2.15, "RPBE": -1.66}], "agreement": {"margin": 0.03, "all methods but RPBE": {"on_each_member's_sign": {"agree": 2, "disagree": 0}, "on_each_pair's_order": {"agree": 1, "disagree": 0}}, "all methods": {"on_each_member's_sign": {"agree": 2, "disagree": 0}, "on_each_pair's_order": {"agree": 1, "disagree": 0}}, "HSE06-D3(BJ) against r²SCAN+rVV10": {"on_each_member's_sign": {"agree": 2, "disagree": 0}, "on_each_pair's_order": {"agree": 1, "disagree": 0}, "mean_difference": 0.03, "mean_absolute_difference_as_percent_of_the_mean_size": 1.4, "mean_absolute_difference_in_changes_between_members_as_percent_of_their_mean_size": 2.1}, "rev-vdW-DF2 against r²SCAN+rVV10": {"on_each_member's_sign": {"agree": 2, "disagree": 0}, "on_each_pair's_order": {"agree": 1, "disagree": 0}, "mean_difference": 0.355, "mean_absolute_difference_as_percent_of_the_mean_size": 16.7, "mean_absolute_difference_in_changes_between_members_as_percent_of_their_mean_size": 20.0}, "RPBE against r²SCAN+rVV10": {"on_each_member's_sign": {"agree": 2, "disagree": 0}, "on_each_pair's_order": {"agree": 1, "disagree": 0}, "mean_difference": 0.93, "mean_absolute_difference_as_percent_of_the_mean_size": 43.8, "mean_absolute_difference_in_changes_between_members_as_percent_of_their_mean_size": 2.1}}}, {"quantity": "the reaction energy, in eV", "methods_and_checks": ["Plane-wave PAW DFT on slabs in the DFT code, with no zero-point terms. A learned potential proposed the structures, r²SCAN+rVV10 converged them, and any other method is a single point on those. This sort of step hasn't been checked against measurements. Where 17 of our saddles' energies from the gas were set against experiments, mostly for small molecules on silicon and metals, r²SCAN+rVV10 was off by 0.38 eV on average (70% of their mean size), and too low in 16. On the same structures the error was 0.30 eV (55%) in rev-vdW-DF2, 0.28 eV (51%) in RPBE. RPBE has no dispersion term, so can put a state that dispersion binds, as it does a large adsorbed molecule, far too high. The methods' agreement is therefore also counted without it."], "members": [{"member": "(000-1), at a surface N atom, with one top atom in four uncovered", "r²SCAN+rVV10": -1.51, "HSE06-D3(BJ)": -1.38, "rev-vdW-DF2": -1.09, "RPBE": -0.47}, {"member": "(0001), at a surface In atom, with one top atom in four uncovered", "r²SCAN+rVV10": -2.08, "HSE06-D3(BJ)": -2.03, "rev-vdW-DF2": -1.62, "RPBE": -0.98}], "agreement": {"margin": 0.03, "all methods but RPBE": {"on_each_member's_sign": {"agree": 2, "disagree": 0}, "on_each_pair's_order": {"agree": 1, "disagree": 0}}, "all methods": {"on_each_member's_sign": {"agree": 2, "disagree": 0}, "on_each_pair's_order": {"agree": 1, "disagree": 0}}, "HSE06-D3(BJ) against r²SCAN+rVV10": {"on_each_member's_sign": {"agree": 2, "disagree": 0}, "on_each_pair's_order": {"agree": 1, "disagree": 0}, "mean_difference": 0.09, "mean_absolute_difference_as_percent_of_the_mean_size": 5.0, "mean_absolute_difference_in_changes_between_members_as_percent_of_their_mean_size": 14.0}, "rev-vdW-DF2 against r²SCAN+rVV10": {"on_each_member's_sign": {"agree": 2, "disagree": 0}, "on_each_pair's_order": {"agree": 1, "disagree": 0}, "mean_difference": 0.44, "mean_absolute_difference_as_percent_of_the_mean_size": 24.5, "mean_absolute_difference_in_changes_between_members_as_percent_of_their_mean_size": 7.0}, "RPBE against r²SCAN+rVV10": {"on_each_member's_sign": {"agree": 2, "disagree": 0}, "on_each_pair's_order": {"agree": 1, "disagree": 0}, "mean_difference": 1.07, "mean_absolute_difference_as_percent_of_the_mean_size": 59.6, "mean_absolute_difference_in_changes_between_members_as_percent_of_their_mean_size": 10.5}}}]}